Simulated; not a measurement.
{"property": "XPS core-level shifts at a defect", "host": "Hf₀.₅Zr₀.₅O₂ in hafnia's polar orthorhombic form, with Hf and Zr in alternate (001) planes", "formula": "HfZrO4", "space_group": "Pc", "defect": "F on a site of O next to Y on a site of Hf", "symbol": "F_O–Y_Hf(-2)", "charge": -2, "series": ["Core-level shifts of F in Hf₀.₅Zr₀.₅O₂ in hafnia's polar orthorhombic form, with Hf and Zr in alternate (001) planes", "Core-level shifts of Y in Hf₀.₅Zr₀.₅O₂ in hafnia's polar orthorhombic form, with Hf and Zr in alternate (001) planes", "Core-level shifts of the host's atoms around a guest on a site of O next to Y on a site of Hf in Hf₀.₅Zr₀.₅O₂ in hafnia's polar orthorhombic form, with Hf and Zr in alternate (001) planes"], "method": "Every value is calculated by DFT, and not measured, in the plane-wave PAW program VASP 6.6.1. The cell has 144 sites, on a lattice from r²SCAN in our DFT code, with one mean-value k-point, a cutoff of 410 eV and the PAW files F, Hf_sv_GW, O, Y_sv and Zr_sv. The start is the lowest state of this charge in an earlier search of many sites, shapes and spins, in r²SCAN and HSE06. Its relaxation is in the meta-GGA r²SCAN, as a closed shell. That state's bonds, charges and core levels are used to choose at most three atoms, within 5.5 Å of the defect. On that structure, r²SCAN, the screened hybrid HSE06 and the GGA PBEsol give each one's binding energy as the difference of two total energies (ΔSCF), without and with a whole core hole. Its electron leaves the cell, the valence electrons relax, and the atoms and the other core electrons are held. The hole has no spin, and there is no spin–orbit coupling. Such an energy holds a constant of the PAW file, so only its shift is given, from a reference in the same supercell. Our own code aligns each cell with the perfect one by its far atoms' core levels, and takes out the potential of a charged defect's images, as Kumagai and Oba's point charges (Phys. Rev. B 89, 195205) in the crystal's calculated static permittivity. Bader charges are from critic2, with the smooth valence density summed in the whole density's basins, so they can differ from all-electron ones. The warm-ups start from neutral atoms' density, which in a charged cell draws a harmless warning from VASP's mixer (BRMIX).", "definitions": "A positive shift is to a higher binding energy. It's that between two peaks of one sample, with one Fermi level, in the limit of few defects. A defect that moves the Fermi level also moves all the peaks together, which isn't counted. A charged defect's own potential is counted, with no screening by free carriers or by a nearby defect of the other sign. The initial-state part is from the Kohn–Sham core level in the ground state, and the screening part is the rest, which is negative where the electrons screen the hole better than at the reference. The final state is the one that an SCF with a closed shell reached, and there are no satellites, widths or intensities. Few atoms lie beside a dilute defect, so a shift doesn't show that its peak could be seen. A small v is a vacancy.", "lab_check": "This method missed its lab check, whose mark was a mean miss of 25%. On 36 shifts of a host's atom with one or two known bonds changed, r²SCAN's mean miss was 0.63 eV, or 56% of the measured shifts' mean size (59% in HSE06 and 52% in PBEsol). Of the 34 that were measured at 0.3 eV or more, it gave 33 the right sign and 1 almost no shift, but it gave the smaller shift of Si–H in silicon the wrong sign. All are lines of O, C, Si, Ge or As, so no metal's line was checked, and none was measured at a lone defect in a bulk crystal. They are of the same bond at a surface, at an interface or in a film, where its strain, screening and charge differ. Our shift was too large in 13 of the 14 where our defect was charged (mostly O–H), and too small in 15 of the 22 where it was neutral. On 6 shifts between two forms of a guest, mostly in heavily doped or implanted samples, r²SCAN's mean miss was 2.55 eV (89%), with every sign right. Most of that miss is from two shifts in SiO₂ between forms of opposite charge, which it made about 2.5 times too large.", "known_error": "In our tests in r²SCAN, a cell about twice as large moved 35 shifts at 16 charged defects by a mean 0.02 eV (1.5% of their mean size) and at most 0.08, and 12 shifts at 6 neutral ones by a mean 0.04 eV (6%) and at most 0.15, at a deep defect in silicon. A cutoff of 600 eV with harder PAW files for the light elements moved 20 shifts by a mean 0.01 eV (0.7%). Like atoms' core levels in the perfect cells differ by up to 0.04 eV, and mostly by under 0.01, so a shift of under 0.1 eV means little. Searching 61 defects again, with three times the random moves, found a lower state at 7 of their 183 stable charges (4%).", "lines": [{"line": "F 1s", "atom": "F1", "which": "the defect's own F", "neighbours_in_r²SCAN": "2 Zr at 2.18 to 2.19 Å, 1 Y at 2.35 Å and 4 O at 2.51 to 2.66 Å", "Bader_charge_in_r²SCAN_e": -0.82, "against": "the line of F_O(+1) in the same crystal", "shift_eV": {"r²SCAN": -0.7, "HSE06": -0.72, "PBEsol": -0.63}, "agreement_between_methods": "The three methods agree on the sign. They span 0.09 eV, or 13% of their mean size.", "parts_in_r²SCAN_eV": {"initial_state": -0.68, "screening": -0.02}, "alignment_and_images_included_in_r²SCAN_eV": -0.42, "reference_sites_in_r²SCAN": [{"neighbours": "2 Hf at 2.14 to 2.28 Å, 1 Zr at 2.32 Å and 5 O at 2.49 to 2.73 Å", "Bader_charge_e": -0.81}]}, {"line": "Y 3d", "atom": "Y2", "which": "the defect's own Y", "neighbours_in_r²SCAN": "7 O at 2.15 to 2.56 Å and 1 F at 2.35 Å", "Bader_charge_in_r²SCAN_e": 2.25, "against": "the line of Y_Hf(-1) in the same crystal", "note": "With the hole the lowest empty level lies only 0.20 eV in PBEsol above the highest filled one, at this k-point, and the far atoms feel only part of the charge that they do of a hole in the perfect crystal (60% in r²SCAN). So some charge may have fallen towards that hole, or another final state may lie close by, and this shift is less sure.", "shift_eV": {"r²SCAN": 0.02, "HSE06": 0.08, "PBEsol": 0.01}, "agreement_between_methods": "The three methods agree that it's within 0.1 eV of zero. They span 0.07 eV.", "parts_in_r²SCAN_eV": {"initial_state": 0.16, "screening": -0.14}, "alignment_and_images_included_in_r²SCAN_eV": -0.1, "reference_sites_in_r²SCAN": [{"neighbours": "7 O at 2.16 to 2.35 Å", "Bader_charge_e": 2.24}]}, {"line": "Zr 3d", "atom": "Zr4", "which": "the Zr whose bonds the defect changes most, or one of several such, which is on or near a site of its own, 2.2 Å from the nearest part of the defect", "neighbours_in_r²SCAN": "6 O at 2.09 to 2.53 Å and 1 F at 2.18 Å", "Bader_charge_in_r²SCAN_e": 2.2, "against": "the line of Zr in the perfect crystal", "shift_eV": {"r²SCAN": -1.94, "HSE06": -2.28, "PBEsol": -1.62}, "agreement_between_methods": "The three methods agree on the sign. They span 0.66 eV, or 34% of their mean size.", "parts_in_r²SCAN_eV": {"initial_state": -1.0, "screening": -0.94}, "alignment_and_images_included_in_r²SCAN_eV": -0.27, "reference_sites_in_r²SCAN": [{"neighbours": "7 O at 2.04 to 2.26 Å", "Bader_charge_e": 2.67}]}], "structure_in_r²SCAN": {"shape": "One F lies on a 3-fold site of O, with 2 Zr at 2.18 to 2.19 Å, 1 Y at 2.35 Å and 4 O at 2.51 to 2.66 Å. One Y lies on a 7-fold site of Hf, with 7 O at 2.15 to 2.56 Å and 1 F at 2.35 Å. Those two atoms are 2.35 Å apart. The site of O that holds F is of kind 4 of 4, which has 2 Zr at 2.04 to 2.16 Å and 1 Hf at 2.13 Å in the perfect crystal.", "largest_force_eV_per_Å": 0.03, "triplet_above_the_closed_shell_at_this_structure_and_k_point_eV": 0.73, "nearest_and_most_shifted_atoms": {"columns": "atom, x, y and z (Å from the defect's middle), Bader charge (e), and initial-state shift (eV; F 1s, Hf 4f, O 1s, Y 3d and Zr 3d) from its own site in the perfect crystal, or for one of the defect's own atoms from its reference", "rows": ["F1 0.351 0.480 1.011 -0.82 -0.68", "Y2 -0.351 -0.480 -1.011 +2.25 +0.16", "O3 -1.209 1.212 -2.017 -1.32 -0.61", "Zr4 -0.823 2.212 1.636 +2.20 -1.00", "Zr5 2.186 -0.586 1.553 +2.66 -0.15", "O6 -1.633 -1.682 0.310 -1.34 -0.65", "O7 1.541 0.515 -1.793 -1.34 -0.49", "O8 -1.886 -1.609 -2.318 -1.35 -0.31", "O9 0.881 -1.982 -2.322 -1.36 -0.51", "O10 1.090 -1.866 0.289 -1.35 -0.39", "O11 -2.035 0.876 0.359 -1.37 -0.24", "O12 2.896 1.138 0.759 -1.33 -0.14", "O13 1.550 0.421 3.385 -1.32 -0.24", "O14 1.019 3.137 0.176 -1.34 -0.36", "O15 -1.093 1.130 3.407 -1.34 +0.03", "O16 0.842 -1.919 2.792 -1.35 -0.18", "Zr17 -0.552 2.169 -3.654 +2.65 -0.49", "Hf18 -2.854 2.178 3.964 +2.37 -0.66", "Zr19 -3.205 4.410 1.509 +2.55 -0.60"]}, "references": {"F_O(+1)": "One F lies on a 3-fold site of O, with 2 Hf at 2.14 to 2.28 Å, 1 Zr at 2.32 Å and 5 O at 2.49 to 2.73 Å. The site of O that holds F is of kind 3 of 4, which has 2 Hf at 2.04 to 2.13 Å and 1 Zr at 2.17 Å in the perfect crystal.", "Y_Hf(-1)": "One Y lies on a 7-fold site of Hf, with 7 O at 2.16 to 2.35 Å."}, "primitive_cell_Å": ["0.0000 5.0511 0.0000", "-0.0077 0.0000 5.0781", "5.2654 0.0000 -0.0080"], "supercell_matrix": [[-2, 1, -1], [1, -2, -1], [-1, -2, 1]], "nearest_image_Å": 12.5}, "run_times": ["r²SCAN relaxation in VASP, with core levels and a triplet's single point, 3 runs (144 atoms): 876 to 1,168 s each on 16 vCPUs (AMD EPYC).", "r²SCAN relaxation of the perfect cell in VASP, with core levels (144 atoms): 748 s on 16 vCPUs (AMD EPYC).", "r²SCAN single point in VASP, and its Bader charges in critic2, 4 runs (144 atoms): 177 to 299 s each on 16 vCPUs (AMD EPYC, Intel Xeon).", "r²SCAN single points without a core hole and with each, in VASP, from a semilocal warm-up, 5 runs (144 atoms): 449 to 1,603 s each on 16 vCPUs (AMD EPYC, Intel Xeon).", "HSE06 single point without a core hole, in VASP, from a semilocal warm-up, 4 runs (144 atoms): 1,034 to 1,587 s each on 16 vCPUs (AMD EPYC, Intel Xeon).", "HSE06 single point with a core hole, in VASP, from a semilocal warm-up, 10 runs (144 atoms): 953 to 1,880 s each on 16 vCPUs (AMD EPYC, Intel Xeon).", "PBEsol single points without a core hole and with each, in VASP, from a semilocal warm-up, 5 runs (144 atoms): 162 to 1,259 s each on 16 vCPUs (AMD EPYC, Intel Xeon).", "PBEsol single point without a core hole, in VASP, from a semilocal warm-up (144 atoms): 122 s on 16 vCPUs (AMD EPYC)."]}